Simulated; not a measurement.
{"formula": "Hf4MnCuP2", "space_group": "Pm", "property": "plasma frequency and Fermi velocity", "method": {"name": "r²SCAN", "program": "The DFT code and BoltzTraP2 26.3.1", "known_error": "In our tests on 28 metals, its plasma frequencies missed the measured ones by 13% in the median and were mostly too high, most of all in the magnets Fe and FeSn, at 1.7 and 2.6 times the measured."}, "notes": ["BoltzTraP2 interpolated the bands from 1121 irreducible k-points. The sums over the Fermi surface are at 300 K, without spin–orbit coupling. The plasma frequency is Drude's, unscreened. All electrons are taken to have one mean free path λ, which isn't calculated. Correlations that make electrons heavier are left out.", "These are the figures of the magnetic order that is given, and can change much with that order.", "The remaining notes are on the crystal's structure and ground state.", "r²SCAN can give a metal moments that are too large, or that the real one lacks, and can choose the wrong order."], "structure": {"cell": {"a": 5.237, "b": 3.597, "c": 7.509, "beta": 109.38}, "sites": [["Hf", "1a", 0, 0, 0], ["Hf", "1a", 0.4908, 0, 0.4917], ["Hf", "1b", 0.064, 0.5, 0.6446], ["Hf", "1b", 0.5579, 0.5, 0.1417], ["Mn", "1a", 0.914, 0, 0.3584], ["Cu", "1b", 0.6402, 0.5, 0.7822], ["P", "1a", 0.4183, 0, 0.8595], ["P", "1b", 0.1431, 0.5, 0.2784]], "relaxed_in": "r²SCAN", "starting_structure": "a calculated one from the Open Quantum Materials Database"}, "values": {"plasma_frequency_eV": 2.58, "rms_fermi_velocity_1e5_m_per_s": 3.3, "resistivity_times_mean_free_path_1e-16_ohm_m2": 26.3, "lowest_plasma_frequency_eV": 1.66, "highest_plasma_frequency_eV": 3.57, "resistivity_times_mean_free_path_along_best_axis_1e-16_ohm_m2": 15.1, "resistivity_times_mean_free_path_along_worst_axis_1e-16_ohm_m2": 55.1, "spin_polarisation_of_current_percent": 39}, "ground_state": {"method": "r²SCAN", "program": "dft", "energy_above_hull_meV_per_atom": 61, "magnetic_order": "ferromagnetic"}, "notes_on_the_results": {"notes": ["The plasma frequency is 3.57 eV along b, 2.11 at 10° from the normal to the bc plane and 1.66 at 10° from c, with a root mean square of 2.58.", "The resistivity times λ is 15.1 × 10⁻¹⁶ Ω m² along b, 33.7 normal to the bc plane and 55.1 along c, with a harmonic mean of 26.3.", "The mean plasma frequency is 2.15 eV for the majority spin and 1.43 eV for the minority spin, which add in squares. In these sums the two spins have 0.23 and 0.16 states per eV and atom, with root-mean-square velocities of 3.56 and 2.88 × 10⁵ m/s. With one relaxation time, the current's spin polarisation is 39%, in favour of the majority spin."]}, "run_times": {"this_property": ["r²SCAN single point with band energies, 6 runs (8 atoms, 672 k-points, spin-polarised): from 50 s (bands at 429 k-points) to 74 s (bands at 320 k-points) on 16 vCPUs (AMD EPYC), summing to 6.3 min.", "BoltzTraP2, band interpolation and Boltzmann transport, 3 runs (8 atoms, 10 bands): from 5 s (162 irreducible k-points) to 8 s (1,121 irreducible k-points) on 4 vCPUs (AMD EPYC), summing to 19 s.", "Together these used 1.7 vCPU-hours."]}}